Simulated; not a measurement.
{"formula": "ScMn2C2", "space_group": "Fddd", "property": "magnetic moments under pressure", "method": {"name": "r²SCAN, from cells of slightly less and more volume with the shape and atoms relaxed, at 0 K", "program": "dft", "known_error": "In our tests of r²SCAN on three strongly magnetic metals, the net moment's fall with pressure was within 12% of the measured one in two of them, but three times too small in YFe₂, and in 29 crystals whose d ln m/d ln V was 1 or more, another meta-GGA found no magnetic order in half, and typically differed by a factor of two in the rest."}, "notes": ["r²SCAN can give V, Cr or Mn moments that are too large, or that the real metal lacks, and may then make it far too soft. In one test, on ten metals in which a third or more of the atoms were of those elements and had at least 1 μB, three bulk moduli were 24 to 43% below the measured ones, and the rest within 18%.", "The remaining notes are on the crystal's structure and ground state.", "r²SCAN can give a metal moments that are too large, or that the real one lacks, and can choose the wrong order."], "structure": {"origin_choice": 2, "cell": {"a": 6.29, "b": 8.095, "c": 8.457}, "sites": [["Sc", "8a", 0.125, 0.125, 0.125], ["Mn", "16g", 0.125, 0.125, 0.4883], ["C", "16f", 0.125, 0.4157, 0.125]], "relaxed_in": "r²SCAN", "starting_structure": "a calculated one, made by putting other elements into a structure from the Materials Project or the Crystallography Open Database and relaxing it with the learned potential PET-OMat"}, "values": {"log_moment_slope_with_log_volume": 2.98, "hydrostatic_bulk_modulus_GPa": 204}, "ground_state": {"method": "r²SCAN", "program": "dft", "energy_above_hull_meV_per_atom": 84, "magnetic_order": "ferromagnetic"}, "notes_on_the_results": {"notes": ["With 2% less and more volume (steps of 0.02 in ln V), and the shape and atoms relaxed, in the same magnetic order, the pressure changes by +4.21 and −3.95 GPa, which is a bulk modulus of 204 GPa. Each 1% of volume changes a by 0.30%, b by 0.31% and c by 0.39%.", "The integral of the spin density's size, which is 0.66 μB per atom, changes by −6.40% when squeezed and by +5.51% when stretched, so d ln m/d ln V is 2.98. The net moment changes by −0.158 and +0.128 μB per formula unit."]}, "run_times": {"this_property": ["r²SCAN relaxation in a fixed cell, 6 runs (10 atoms, 768 k-points, spin-polarised): from 19 s to 45 s (both of those: 3 steps) on 16 vCPUs, summing to 2.6 min."]}}